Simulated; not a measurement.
{"step": "Ta(CH3)(NH)Cl* → Ta(CH3)Cl* + NH*", "face": "ε-TaN(10-11)", "about": "Part of a network of reactions for the thermal atomic layer deposition of TaN on itself. The slab was cut from the crystal at rev-vdW-DF2's lattice (a = 5.210, c = 2.913 Å), and is 9.2 Å thick, with its lowest 58% of atoms held and N outermost. In rev-vdW-DF2 it had the lowest surface energy of 12 endings with the film's own formula, of 4 low-index faces that aren't polar, each in its smallest cell. In rev-vdW-DF2's tests of this slab with Cl, CO and an adatom, a finer k-mesh than the energies' moved an energy of adsorption by up to 0.02 eV (0.7%), a wider cell (where the site was the same) by 0.006 eV (0.3%), and more held layers by 0.03 eV (1.1%), where the percentages are of those energies' mean size. Vibrations are taken on a rigid slab, so by the reduced mass the stretch of a bond to one of its N, other than H's, can be a quarter or more too low. The film is taken to be this form of the crystal, though it may grow in another, or be amorphous.", "method": "Plane-wave PAW DFT in our DFT code. rev-vdW-DF2 made the structures and vibrations, from starts that learned potentials proposed, and r²SCAN+rVV10, optB88-vdW and RPBE are single points on those structures. optB88-vdW is close kin to rev-vdW-DF2, so their agreement shows little, and RPBE has no dispersion, so it binds large fragments too weakly. A star marks what is adsorbed. Each fragment is alone in its cell on a clean face, where a film that grows is crowded and rough. Energies are electronic, with no zero-point energy unless they say so. The slab is Ta48N48, with its lowest 56 atoms held, in a cell of 1.12 nm² by 25 Å, with a dipole correction. Its k-mesh is 2×2 shifted for structures and 3×3 shifted for energies, which are extrapolated from a Gaussian smearing of 0.2 eV. Each energy had a search for lower electronic states. rev-vdW-DF2's also tested for a magnet, and the other methods have spin only where it found one. Wavenumbers are with the slab held still, so by the reduced mass the stretch of a bond to one of its atoms is too low, by up to about half where that atom is much the lighter. Reactants and products are each at their lowest found, and apart, from runs that aren't among those timed here. Atoms count as bonded within 1.22 times the sum of their covalent radii plus 0.1 Å, and hollows of different stacking aren't told apart.", "search": "The learned potential PET-MAD began 18 scans and 40 guesses with the bonds half made, and refined the lowest, which it also tried at 24 other places. Another learned potential climbed from 32 copies of the lowest tops. DFT tried 3 of the lowest paths, and a lower one may exist. Moves between sites and conformers are taken to be faster than the step. One calculator jumped between all these structures, which is the likely cause of any warning on its trajectory's energy.", "known_errors": ["Against 15 barriers of small molecules on Ru, Rh, Ir and NiAl, derived from measurements (three are those of functionals that match molecular beams, one of them RPBE), the mean absolute error was 0.41 eV (46% of the mean size) in rev-vdW-DF2, 0.50 (55%) in r²SCAN+rVV10, 0.35 (39%) in optB88-vdW and 0.16 (18%) in RPBE. On average rev-vdW-DF2 put the 7 from the gas 0.56 eV (77%) too low, the 5 splittings on the surface 0.29 eV (31%) too low and the 3 recombinations 0.28 eV (22%) too high. In rev-vdW-DF2, 29 differences between them of over 0.2 eV (0.87 on average) were 58% off, and 86% had the right sign. So rev-vdW-DF2 missed our pass mark (0.2 eV and 25%, with differences under 50% off and 85% right in sign). RPBE met it. Trends between faces are barely tested. No measured case had a halogen, a precursor or a large ligand, or was on Mo or a silicide.", "In all 26 whole reactions that were checked against tabulated enthalpies (of metal halides, carbonyls and RuO₄), all four methods put the way from the gaseous precursor to the film too far uphill, by a mean 1.6 to 1.9 eV a molecule (47% to 57% of the mean size). Their spread doesn't show this error, and how it's shared among the steps is unknown.", "A random 162 steps were searched again on PET-MAD alone, about three times as hard and from another seed. In rev-vdW-DF2 its top was over 0.1 eV lower (about 14% of a typical barrier) in 24, and that much higher in 11. Only 10 of the lower ones were converged saddles that lead to the products, and those were at most 0.5 eV lower.", "As a test of the program alone, VASP made r²SCAN+rVV10 single points on the same structures for 1099 steps of smaller fragments without spin. Its barriers differed from our DFT code's by a mean 0.004 eV (0.6% of their mean size), and by at most 0.03."], "outcome": "The top is a saddle that was converged on DFT's forces, with a negative curvature along its mode. DFT relaxations from its two sides gave the structures before and after it. Those could stop at 0.05 eV/Å, so either may be a shelf and no true minimum.", "top_above_the_reactants_eV": {"rev-vdW-DF2": 0.92, "r²SCAN+rVV10": 1.05, "optB88-vdW": 0.94, "RPBE": 0.98, "range": "0.13 eV, 13% of their mean size (0.13 eV without RPBE)"}, "reaction_energy_eV": {"rev-vdW-DF2": 0.45, "r²SCAN+rVV10": 0.56, "optB88-vdW": 0.48, "RPBE": 0.44, "range": "0.12 eV, 25% of their mean size (0.11 eV without RPBE)", "signs": "agree"}, "rates": {"about": "By transition-state theory, at kT/h over the highest in free energy of the top and the two sides, with no tunnelling, diffusion or count of equivalent paths. Where two fragments meet, a constant is per site, and is to be multiplied by both coverages. The adsorbate's atoms vibrate harmonically on a rigid slab, with imaginary modes and those under 50 cm⁻¹ raised to that, which understates the entropy of what is loosely bound.", "°C": [200, 300, 400], "forward": {"rev-vdW-DF2_zero_point_change_to_the_top_eV": 0.01, "rev-vdW-DF2_prefactor_over_the_top_at_300_°C_per_s": "2.4e+12", "log10_rate_constant_per_s": {"rev-vdW-DF2": [2.5, 4.3, 5.5], "r²SCAN+rVV10": [1.1, 3.1, 4.5], "optB88-vdW": [2.2, 4.0, 5.3], "RPBE": [1.9, 3.7, 5.0], "range": [1.4, 1.2, 1.0], "range_without_RPBE": [1.4, 1.2, 1.0]}}, "backward": {"rev-vdW-DF2_zero_point_change_to_the_top_eV": -0.01, "rev-vdW-DF2_prefactor_over_the_top_at_300_°C_per_s": "1.8e+12", "log10_rate_constant_per_s": {"rev-vdW-DF2": [7.3, 8.2, 8.8], "r²SCAN+rVV10": [7.1, 8.0, 8.6], "optB88-vdW": [7.4, 8.2, 8.8], "RPBE": [6.6, 7.6, 8.3], "range": [0.8, 0.6, 0.5], "range_without_RPBE": [0.3, 0.2, 0.2]}}}, "in_rev-vdW-DF2": {"apart": {"Ta(CH3)(NH)Cl*": "Ta to 1 N and 4 Ta; C to 1 Ta; H to 1 Ta; N to 2 Ta", "Ta(CH3)Cl*": "Ta to 2 N and 4 Ta; C to 1 Ta; H to 1 Ta", "NH*": "N to 3 Ta"}, "along_the_path": {"before": {"eV_against_the_top_on_the_structures_mesh": -0.5, "parting_Ta1–N7_Å": 2.16, "bonded": "Ta to 2 N and 4 Ta; C to 1 Ta; H to 1 Ta; N to 2 Ta"}, "top": {"eV_against_the_top_on_the_structures_mesh": 0.0, "parting_Ta1–N7_Å": 3.21, "bonded": "Ta to 2 N and 4 Ta; C to 1 Ta; H to 1 Ta; N to 3 Ta"}, "after": {"eV_against_the_top_on_the_structures_mesh": -0.02, "parting_Ta1–N7_Å": 3.48, "bonded": "Ta to 2 N and 4 Ta; C to 1 Ta; H to 1 Ta; N to 3 Ta"}}, "at_the_top": {"bonds_to_the_slab_Å": {"Ta1–N(s)": [1.99, 2.06], "Ta1–Ta(s)": [2.9, 2.92, 3.0, 3.58], "C2–Ta(s)": [2.38], "H3–Ta(s)": [2.17], "N7–Ta(s)": [2.05, 2.22, 2.61]}, "own_bonds_Å": {"Ta1–C2": 2.27, "C2–H3": 1.13, "C2–H4": 1.1, "C2–H5": 1.11, "Ta1–Cl6": 2.36, "N7–H8": 1.03}, "bader_charge_e": -0.52, "bader_charges_e": {"Ta1": 1.68, "C2": -0.58, "H3": -0.01, "H4": 0.03, "H5": 0.04, "Cl6": -0.63, "N7": -1.42, "H8": 0.37}, "work_function_eV": {"clean": 4.28, "with_it": 4.48}, "d_band_centre_of_the_bonded_atoms_when_clean_eV": 0.92, "largest_move_of_a_slab_atom_Å": 0.18, "wavenumbers_cm-1": "45 70 90 111 128 161 165 277 335 369 418 429 528 572 669 728 830 1229 1309 1384 2669 2912 2973 3327", "structure_Å": "Ta1 0.00 0.00 1.05; C2 2.12 -0.07 1.85; H3 3.09 -0.50 1.45; H4 2.37 0.80 2.48; H5 1.81 -0.90 2.52; Cl6 -0.83 0.31 3.24; N7 -2.93 1.18 0.46; H8 -2.74 1.01 1.46; Ta(s) -1.76 0.34 -1.23; Ta(s) 0.31 -2.29 -0.86; Ta(s) 0.25 3.01 -0.86; N(s) 0.33 0.95 -0.75; Ta(s) 2.48 0.28 -0.47; N(s) -1.24 -1.28 0.17; Ta(s) -5.05 0.36 -0.81; Ta(s) -2.99 2.98 -0.51"}}, "doubts": ["Some of these results are doubtful; see the notes after them."], "notes_on_the_results": {"doubts": ["On a rigid slab the saddle has no imaginary mode, so its lowest one is left out of the rates."]}, "run_times": ["a search for a fragment's poses with the learned potential PET-MAD (104 atoms): 778 s on 16 vCPUs (Intel Xeon).", "a search for a step's saddles with the learned potential PET-MAD (104 atoms): 1,027 s on 16 vCPUs (Intel Xeon).", "rev-vdW-DF2 search for a saddle and its ends in our DFT code, with the learned potential PET-MAD choosing the steps, 2 runs (104 atoms): 1,131 to 2,243 s each on 16 vCPUs (AMD EPYC, Intel Xeon).", "rev-vdW-DF2 relaxation of a slab in our DFT code (96 atoms): 72 s on 16 vCPUs (AMD EPYC).", "rev-vdW-DF2 single point on a slab in our DFT code, with a search for lower electronic states, 3 runs (96 to 104 atoms): 51 to 1,028 s each on 16 vCPUs (Intel Xeon).", "r²SCAN+rVV10 single point on a slab in our DFT code, with a search for lower electronic states, 2 runs (96 to 104 atoms): 514 to 843 s each on 16 vCPUs (Intel Xeon).", "optB88-vdW single point on a slab in our DFT code, with a search for lower electronic states, 2 runs (96 to 104 atoms): 78 to 429 s each on 16 vCPUs (AMD EPYC, Intel Xeon).", "RPBE single point on a slab in our DFT code, with a search for lower electronic states, 2 runs (96 to 104 atoms): 153 to 165 s each on 16 vCPUs (Intel Xeon).", "searches for saddles and their ends with a learned potential, and not DFT (104 atoms): 43 s on one shared H100.", "rev-vdW-DF2 force constants of an adsorbate by finite differences in our DFT code, 2 runs (104 atoms): 654 to 2,270 s each on 16 vCPUs (Intel Xeon)."]}